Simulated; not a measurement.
{"subject": "A step of wet etching: the Si–B bond of SiH₂(OH)–BH₃⁻, attacked in water by OH⁻, with 3 further water molecules", "context": "The cluster is a free molecule that stands for one site of boron-doped silicon, with no lattice to hold it. The etchant is met in TMAH, KOH and ammonia baths. Clusters and etchants are crossed systematically, so this needn't be a workable etch, and one step's rate isn't a film's etch rate.", "cluster_smiles": "O[SiH2:1][BH3-:2]", "etchant_smiles": "[OH-:3]", "numbered_atoms": "1 is the centre, 2 leaves it, and 3 or an atom like it attacks. Protons on N, O, S and halogens are free to move, so the names are of the starting forms.", "total_charge": -2, "method": {"search": "A learned potential (OrbMol-v2), with a correction for the solvent that we fitted to DFT, searched at random for the complexes, intermediates and saddles, with protons passing directly or by way of the other molecules. It kept only paths on which the named etchant breaks the named bond, though a water may bind the centre too, and which leave the cluster's other bonds whole. So an attack by another of the molecules, on another bond or on a capping group may be faster. Most of that search ran on a quicker network that we taught to copy the potential, which then refined the lowest. All structures are closed shells, so no path by way of radicals, or of the solid's own electrons and holes, was searched.", "structures_and_vibrations": "B3LYP-D4 in PySCF, in a C-PCM continuum of water with SMD's radii (but at least 2 Å for metals), then converged the lowest candidates, followed each saddle downhill to both its ends by relaxations in short steps, and gave the vibrations, by differences of its forces. Its basis is def2-SVP on H to F, and def2-TZVP on heavier atoms without the main groups' f functions, with diffuse functions on N, chalcogens and halogens. Every structure, vibration and energy here is from DFT or beyond. ", "energies": "Final energies are single points by PySCF, in the def2-TZVPD basis with density fitting, in SMD's continuum of water at 25 °C, with SMD18's radii for Br and I and at least 2 Å for each metal. Elements past Kr have def2's scalar-relativistic core potentials, and there is no other relativity, no spin–orbit coupling and no counterpoise correction. The second continuum is C-PCM, with 1.2 times the van der Waals radii (1.32 Å for H, and at least 2.4 Å for metals) and no surface tensions. The values in a vacuum are on the same structures. There most ions with two or more negative charges don't bind their last electrons, which only the basis holds in. CCSD(T) is a composite estimate of its basis limit in a vacuum, with ωB97M-V's solvation energy added: Hartree–Fock in quadruple zeta, MP2's correlation extrapolated from triple and quadruple zeta (both by PySCF), and Psi4's DLPNO-CCSD(T) less its local MP2 in triple zeta, with its normal cut-offs, but for a tight one on pairs and looser ones on triples. The bases are jun-cc-pV(n+d)Z for H, B to F and Al to Cl, cc-pwCVnZ for the d block, and aug-cc-pwCVnZ less its highest diffuse shell for the heavier p block, with core potentials from Cu on. The d block's outer cores and the heavier p block's d shells are correlated, and other cores are frozen. On 14 small reactions of ours, the local approximation was 0.014 eV (0.6% of their mean size) from canonical CCSD(T) on average, and at most 0.04 eV (3%), and bound every complex a little too weakly.", "charges_and_bond_orders": "Charges, Wiberg's bond orders (both in intrinsic atomic orbitals) and frontier levels are ωB97M-V's in SMD. Atoms are numbered by their lines in that point's own structure, and angles are in degrees.", "free_energies": "A free energy adds to each method's energy the zero-point and thermal terms of a rigid rotor and harmonic oscillator, with Grimme's free-rotor entropy for soft modes, at 1 mol/L. Each state is the lowest arrangement that was found for it, with no symmetry number or entropy of conformers, so values are for one bond. Changes of conformer and of hydrogen bonds, the moves of protons away from an intermediate's centre or within the reactants' and products' complexes, and a metal's uptake of water are all taken to be fast.", "barriers_and_rates": "The barrier is the largest rise in free energy along the path, from the separate reactants, their complex, or any intermediate that is reached before that rise's top. B3LYP-D4, with estimated thermal terms, judges which minima off the path are so reached. But where such a minimum seemed deep enough to raise the barrier, and its way in lay within about 30 kJ/mol of that top, ωB97M-V at 25 °C settles it for all methods. Every method's barrier is along the path that is lowest by ωB97M-V, which needn't be its own lowest. Rates are Eyring's, with no tunnelling or recrossing. The continuum is that of pure water at 25 °C at every temperature, which is a rough stand-in for a hot or concentrated bath, and its own entropy is counted in the energy. Bringing molecules together costs a gas's entropy here, so a barrier from the separate reactants probably grows too fast with temperature, by roughly 15 kJ/mol in 100 K, and these rates give no reliable activation energy."}, "known_errors": "These calculations missed their check against measurements, in every method. On 31 measured rates of molecules in water, ωB97M-V's barriers are 13 kJ/mol (17%) off on average, which is over a hundredfold in rate. It orders 49 of 53 clearly different pairs of molecules' rates rightly, but its differences are about as far off as the measured ones are large. Against 19 etch rates of Si, Ge and their compounds, each taken as one site's barrier, it's 27 kJ/mol (30%) off, and orders only 16 of 21 clear pairs rightly, so it doesn't predict selectivities. Its 22 activation energies are 30 kJ/mol (51%) too low on average. No molecule tested an oxidation, fluoride's attack on Si, or any bond of Si or Ge but Si–O, and nothing tested HfO₂, ZrO₂, a low-k film or any III–V compound but AlN. Water's own path also runs in such a bath, so a barrier above water's doesn't mean that this etchant slows the step. In our own tests, three new searches in place of the one, with an earlier and less thorough way of following them up, moved 102 barriers by 4 kJ/mol (6%) on average, 13 of them by over 10, and by at most 26. Converging and vibrating the structures again in a triple-zeta basis on every atom moved 21 smaller cases' barriers by 1.2 kJ/mol (1.4%) on average, and by at most 4. The forces leave out the grid's response. Adding it, on a finer grid, moved 34 structures' free energies by 0.3 kJ/mol on average (0.4% of a typical barrier), and by at most 3.", "separate_reactants": {"about": "The zero of every level is the cluster alone at 1 mol/L, and the etchant together with its waters at 1 mol/L, each in the continuum.", "cluster": {"centre": "Si2", "centre's_charge": 0.96, "centre's_neighbours": [{"atoms": "Si2–B1", "group": "BH₃, which leaves", "length_ang": 1.992, "bond_order": 1.02, "charge": -0.78}, {"atoms": "Si2–O3", "group": "OH", "length_ang": 1.71, "bond_order": 0.7, "charge": -0.94, "hydrogen_bonds_accepted": 0, "angle_from_the_leaving_atom": 115}, {"atoms": "Si2–H7", "group": "H", "length_ang": 1.504, "bond_order": 0.9, "charge": -0.21, "angle_from_the_leaving_atom": 117}, {"atoms": "Si2–H8", "group": "H", "length_ang": 1.509, "bond_order": 0.88, "charge": -0.23, "angle_from_the_leaving_atom": 115}], "highest_filled_eV": -8.628, "lowest_empty_eV": 1.025}, "etchant_with_its_waters": {"molecules": "OH⁻ + 3 H₂O", "highest_filled_eV": -9.85}}, "mechanism": "direct: no adduct of the new group was found to lie on the path", "lowest_path_found": [{"point": "the reactants' complex", "molecules": "BSiH₅O²⁻ + 4 H₂O", "free_energy_at_25_C_kJ_per_mol": {"ωB97M-V": 25.5, "PBE0-D3(BJ)": 22.8, "r²SCAN-D4": 16.8, "LC-ωPBE-D3(BJ)": 29.1, "CCSD(T)": 24.9, "ωB97M-V in C-PCM": 25.6}, "energy_without_thermal_terms_by_ωB97M-V_kJ_per_mol": -40.7, "centre": "Si2", "centre's_charge": 0.94, "centre's_neighbours": [{"atoms": "Si2–B3", "group": "BH₃, which leaves", "length_ang": 2.008, "bond_order": 1.0, "charge": -0.79}, {"atoms": "Si2–O1", "group": "O", "length_ang": 1.652, "bond_order": 0.83, "charge": -1.03, "hydrogen_bonds_accepted": 3, "angle_from_the_leaving_atom": 117}, {"atoms": "Si2–H9", "group": "H", "length_ang": 1.524, "bond_order": 0.86, "charge": -0.25, "angle_from_the_leaving_atom": 112}, {"atoms": "Si2–H10", "group": "H", "length_ang": 1.524, "bond_order": 0.86, "charge": -0.25, "angle_from_the_leaving_atom": 112}], "imaginary_modes_counted_as_real_per_cm": ["52i"]}, {"point": "saddle 1", "what": "Between the two ends of its descents, H8 moves from O4 to B3.", "unstable_mode_per_cm": "224i", "that_mode_mostly_changes": ["O4–H8", "B3–H8"], "free_energy_at_25_C_kJ_per_mol": {"ωB97M-V": 159.1, "PBE0-D3(BJ)": 150.1, "r²SCAN-D4": 135.9, "LC-ωPBE-D3(BJ)": 160.0, "CCSD(T)": 159.4, "ωB97M-V in C-PCM": 164.3}, "energy_without_thermal_terms_by_ωB97M-V_kJ_per_mol": 95.3, "centre": "Si2", "centre's_charge": 1.01, "centre's_neighbours": [{"atoms": "Si2–B3", "group": "BH₄, which leaves", "length_ang": 2.029, "bond_order": 0.87, "charge": -0.64}, {"atoms": "Si2–O1", "group": "O", "length_ang": 1.618, "bond_order": 0.93, "charge": -1.12, "hydrogen_bonds_accepted": 2, "angle_from_the_leaving_atom": 119}, {"atoms": "Si2–H9", "group": "H", "length_ang": 1.511, "bond_order": 0.85, "charge": -0.24, "angle_from_the_leaving_atom": 110}, {"atoms": "Si2–H10", "group": "H", "length_ang": 1.513, "bond_order": 0.85, "charge": -0.23, "angle_from_the_leaving_atom": 103}], "other_changing_bonds": [{"atoms": "B3–H8", "length_ang": 1.402, "bond_order": 0.4}, {"atoms": "O4–H8", "length_ang": 1.761, "bond_order": 0.1}]}, {"point": "intermediate 1", "what": "an intermediate with the bond whole", "molecules": "BSiH₆O⁻ + OH⁻ + 3 H₂O", "free_energy_at_25_C_kJ_per_mol": {"ωB97M-V": 72.7, "PBE0-D3(BJ)": 77.7, "r²SCAN-D4": 63.9, "LC-ωPBE-D3(BJ)": 83.6, "CCSD(T)": 70.6, "ωB97M-V in C-PCM": 77.7}, "energy_without_thermal_terms_by_ωB97M-V_kJ_per_mol": 7.3, "centre": "Si2", "centre's_charge": 1.24, "centre's_neighbours": [{"atoms": "Si2–B3", "group": "BH₄, which leaves", "length_ang": 2.454, "bond_order": 0.24, "charge": -0.37}, {"atoms": "Si2–O1", "group": "O", "length_ang": 1.58, "bond_order": 1.06, "charge": -1.1, "hydrogen_bonds_accepted": 2, "angle_from_the_leaving_atom": 127}, {"atoms": "Si2–H9", "group": "H", "length_ang": 1.481, "bond_order": 0.86, "charge": -0.2, "angle_from_the_leaving_atom": 91}, {"atoms": "Si2–H10", "group": "H", "length_ang": 1.481, "bond_order": 0.87, "charge": -0.2, "angle_from_the_leaving_atom": 92}]}, {"point": "saddle 2", "what": "Between the two ends of its descents, Si2–O6 forms, Si2–B3 breaks and H18 moves from O6 to O4.", "unstable_mode_per_cm": "69i", "that_mode_mostly_changes": ["Si2–O6"], "free_energy_at_25_C_kJ_per_mol": {"ωB97M-V": 86.1, "PBE0-D3(BJ)": 95.4, "r²SCAN-D4": 78.4, "LC-ωPBE-D3(BJ)": 99.5, "CCSD(T)": 86.7, "ωB97M-V in C-PCM": 90.2}, "energy_without_thermal_terms_by_ωB97M-V_kJ_per_mol": 21.3, "centre": "Si2", "centre's_charge": 1.24, "centre's_neighbours": [{"atoms": "Si2–B3", "group": "BH₄, which leaves", "length_ang": 2.568, "bond_order": 0.2, "charge": -0.34}, {"atoms": "Si2–O1", "group": "O", "length_ang": 1.583, "bond_order": 1.04, "charge": -1.1, "hydrogen_bonds_accepted": 2, "angle_from_the_leaving_atom": 122}, {"atoms": "Si2–O6", "group": "OH₂", "length_ang": 2.765, "bond_order": 0.1, "charge": -0.81, "hydrogen_bonds_accepted": 1, "angle_from_the_leaving_atom": 150}, {"atoms": "Si2–H9", "group": "H", "length_ang": 1.475, "bond_order": 0.86, "charge": -0.2, "angle_from_the_leaving_atom": 88}, {"atoms": "Si2–H10", "group": "H", "length_ang": 1.475, "bond_order": 0.86, "charge": -0.2, "angle_from_the_leaving_atom": 88}], "other_changing_bonds": [{"atoms": "O4–H18", "length_ang": 1.49, "bond_order": 0.24}, {"atoms": "O6–H18", "length_ang": 1.047, "bond_order": 0.63}]}, {"point": "the products' complex", "molecules": "SiH₃O₂⁻ + BH₄⁻ + 3 H₂O", "free_energy_at_25_C_kJ_per_mol": {"ωB97M-V": -99.5, "PBE0-D3(BJ)": -85.2, "r²SCAN-D4": -100.7, "LC-ωPBE-D3(BJ)": -86.1, "CCSD(T)": -100.1, "ωB97M-V in C-PCM": -97.4}, "energy_without_thermal_terms_by_ωB97M-V_kJ_per_mol": -161.8, "centre": "Si2", "centre's_charge": 1.35, "centre's_neighbours": [{"atoms": "Si2–B3", "group": "BH₄, which leaves", "length_ang": 4.358, "bond_order": 0, "charge": -0.56}, {"atoms": "Si2–O1", "group": "OH", "length_ang": 1.67, "bond_order": 0.72, "charge": -0.93, "hydrogen_bonds_accepted": 0}, {"atoms": "Si2–O7", "group": "O", "length_ang": 1.602, "bond_order": 0.93, "charge": -1.06, "hydrogen_bonds_accepted": 3}, {"atoms": "Si2–H9", "group": "H", "length_ang": 1.496, "bond_order": 0.83, "charge": -0.25}, {"atoms": "Si2–H10", "group": "H", "length_ang": 1.492, "bond_order": 0.85, "charge": -0.23}]}], "barrier": {"at_25_C_kJ_per_mol": {"ωB97M-V": 159.1, "PBE0-D3(BJ)": 150.1, "r²SCAN-D4": 135.9, "LC-ωPBE-D3(BJ)": 160.0, "CCSD(T)": 159.4, "ωB97M-V in C-PCM": 164.3}, "range_over_the_methods_kJ_per_mol": 28.4, "that_range_as_percent_of_ωB97M-V's_barrier": 18, "by_ωB97M-V_it_runs": "from the separate reactants to saddle 1", "its_parts_by_ωB97M-V_kJ_per_mol": {"energy_in_a_vacuum": 386.0, "the_continuum": -290.7, "zero_point_energy": 7.0, "thermal_enthalpy": -6.2, "minus_T_times_entropy": 63.0}, "the_same_rise_by_the_structures'_B3LYP-D4_kJ_per_mol": 145.8}, "rates": [{"celsius": 25, "barrier_by_ωB97M-V_kJ_per_mol": 159.1, "log10_of_the_rate_per_second_with_1_mol_per_L_of_etchant": {"ωB97M-V": -15.1, "PBE0-D3(BJ)": -13.5, "r²SCAN-D4": -11.0, "LC-ωPBE-D3(BJ)": -15.2, "CCSD(T)": -15.1, "ωB97M-V in C-PCM": -16.0}, "log10_of_the_dilute_rate_constant_from_the_separate_reactants_by_ωB97M-V_L_per_mol_s": -15.1}, {"celsius": 80, "barrier_by_ωB97M-V_kJ_per_mol": 170.3, "log10_of_the_rate_per_second_with_1_mol_per_L_of_etchant": {"ωB97M-V": -12.3, "PBE0-D3(BJ)": -11.0, "r²SCAN-D4": -8.9, "LC-ωPBE-D3(BJ)": -12.4, "CCSD(T)": -12.4, "ωB97M-V in C-PCM": -13.1}}], "net_reaction": {"about": "That bond's reaction with the neutral reagent, between separate molecules in the continuum with no explicit water, each at 1 mol/L but for water, which is pure. Against eight measured equilibria, ωB97M-V's net reactions are 28 kJ/mol (109%) too favourable for the four in which HF replaces a borate's OH, and 6 (47%) off on average for the rest.", "smiles": "O + [BH3-][SiH2]O >> O[SiH2]O + [BH4-]", "free_energy_at_25_C_kJ_per_mol": {"ωB97M-V": -101.6, "PBE0-D3(BJ)": -87.7, "r²SCAN-D4": -99.8, "LC-ωPBE-D3(BJ)": -93.5, "CCSD(T)": -99.8, "ωB97M-V in C-PCM": -100.9}, "energy_without_thermal_terms_by_ωB97M-V_kJ_per_mol": -90.1}, "other_saddles_or_held_points": {"about": "These are the structures' own B3LYP-D4 energies, with no thermal terms, above the reactants' complex. None is on the paths above.", "list": [{"between": ["the reactants' complex", "an adduct"], "is_a_saddle": true, "energy_kJ_per_mol": 65.6, "changing_bonds_ang": ["Si–O 2.29"]}, {"between": ["the products' complex", "an adduct"], "is_a_saddle": true, "energy_kJ_per_mol": 143.1, "changing_bonds_ang": ["Si–B 2.11", "B–H 1.52", "O–H 1.35"]}]}, "starts_in_the_search": 8621, "doubts": ["With a charge of -2, the continuum's errors are likely to be much larger than usual."], "series": ["SiH₂(OH) bound to a dopant, in which what changes is the group that leaves", "SiH₂(OH)–BH₃⁻ with each etchant"], "structures_ang": {"the separate cluster": ["B 1.036 -0.661 -0.185", "Si -0.645 0.398 -0.329", "O -1.423 0.702 1.164", "H 1.518 -0.784 -1.320", "H 0.787 -1.776 0.290", "H 1.832 -0.053 0.545", "H -1.763 -0.203 -1.136", "H -0.500 1.759 -0.964", "H -0.841 0.617 1.934"], "the reactants' complex": ["O -0.344 0.864 0.535", "Si 0.752 1.203 -0.653", "B 1.240 -0.282 -1.914", "O -2.167 -0.881 0.007", "O -0.152 -2.765 -0.139", "O -1.148 2.776 2.084", "O 0.557 -1.036 2.159", "H -1.468 -0.150 0.180", "H 1.979 1.796 0.030", "H 0.245 2.429 -1.402", "H 0.233 -0.687 -2.514", "H 1.763 -1.226 -1.296", "H 2.065 0.148 -2.737", "H -2.550 -0.669 -0.857", "H 0.495 -2.252 -0.664", "H -0.945 -2.175 -0.128", "H -0.811 2.030 1.473", "H -0.408 2.958 2.681", "H 0.237 -0.277 1.581", "H 0.427 -1.805 1.573"], "saddle 1": ["O 1.313 -1.617 0.201", "Si 0.088 -1.555 1.256", "B -1.675 -0.747 0.658", "O 0.186 1.780 0.470", "O 0.803 -0.964 -2.307", "O -0.214 1.657 -2.055", "O 2.621 0.717 0.456", "H -0.990 0.474 0.575", "H 0.525 -0.920 2.555", "H -0.315 -2.947 1.693", "H -2.026 -1.244 -0.396", "H -2.453 -0.843 1.591", "H -1.890 0.491 0.355", "H -0.155 2.579 0.898", "H 0.439 -0.053 -2.253", "H 0.978 -1.222 -1.348", "H -0.083 1.761 -1.036", "H -1.173 1.608 -2.181", "H 2.246 -0.203 0.358", "H 1.776 1.250 0.512"], "intermediate 1": ["O -1.858 -0.751 -1.002", "Si -1.089 0.262 -1.942", "B 0.828 1.669 -1.336", "O 2.405 0.435 1.584", "O 0.397 -1.053 2.309", "O -0.157 -2.574 0.191", "O -1.930 0.057 1.643", "H -0.007 0.797 -0.854", "H -0.326 -0.350 -3.054", "H -1.867 1.440 -2.387", "H 0.572 1.905 -2.505", "H 0.621 2.609 -0.591", "H 1.886 1.082 -1.191", "H 2.173 0.709 0.683", "H 1.628 -0.152 1.887", "H 0.478 -1.485 3.171", "H -0.786 -1.974 -0.280", "H 0.078 -2.059 1.021", "H -1.976 -0.213 0.694", "H -1.069 -0.351 1.961"], "saddle 2": ["O 0.709 -1.265 -0.125", "Si 0.687 0.199 -0.724", "B 2.742 1.252 -1.848", "O -1.892 0.441 2.576", "O -1.735 -2.332 -0.578", "O -1.964 0.368 0.043", "O 0.156 -1.259 2.566", "H 2.251 0.208 -1.251", "H -0.046 0.433 -1.983", "H 0.687 1.334 0.218", "H 3.039 0.794 -2.942", "H 1.900 2.135 -1.902", "H 3.686 1.523 -1.121", "H -0.633 -0.635 2.607", "H -2.698 0.034 2.925", "H -0.780 -2.098 -0.437", "H -2.383 1.181 -0.275", "H -1.973 0.426 1.088", "H 0.386 -1.289 1.604", "H -2.139 -1.450 -0.440"], "the products' complex": ["O -0.146 -1.558 1.382", "Si 0.965 -1.790 0.156", "B -0.862 1.673 2.070", "O 1.603 1.695 -0.426", "O -1.638 0.439 -1.104", "O 0.276 -1.600 -3.534", "O 0.782 -0.781 -1.074", "H 1.328 0.777 -0.703", "H 2.329 -1.663 0.757", "H 0.755 -3.220 -0.213", "H 0.028 0.873 2.400", "H -1.807 1.063 1.551", "H -1.264 2.268 3.078", "H 0.936 1.941 0.241", "H -0.759 -0.027 -1.114", "H -1.697 0.785 -0.194", "H -0.668 -1.428 -3.660", "H 0.466 -1.300 -2.595", "H -0.229 -0.640 1.718", "H -0.398 2.493 1.264"]}, "run_times": ["search by a learned potential (OrbMol-v2) plus a model of solvation, 2 runs (11 to 20 atoms): 298 to 1,239 s each on 16 vCPUs (AMD EPYC, Intel Xeon).", "convergence of saddles, with the descents to their ends, by B3LYP-D4 in C-PCM water, in PySCF, 5 runs (20 atoms): 158 to 1,140 s each on 4 vCPUs (AMD EPYC, Intel Xeon).", "relaxation of the lowest candidates by B3LYP-D4 in C-PCM water, in PySCF, 8 runs (3 to 20 atoms): 14 to 345 s each on 4 vCPUs (AMD EPYC, Intel Xeon).", "vibrations by B3LYP-D4 in C-PCM water, in PySCF, 5 runs (20 atoms): 199 to 227 s each on 16 vCPUs (AMD EPYC, Intel Xeon).", "search by a learned potential (OrbMol-v2) plus a model of solvation, 4 runs (3 to 9 atoms): 10 to 135 s each on 4 vCPUs (AMD EPYC, Intel Xeon).", "vibrations by B3LYP-D4 in C-PCM water, in PySCF, 5 runs (3 to 11 atoms): 7 to 101 s each on 4 vCPUs (AMD EPYC).", "def2-TZVPD single points in PySCF, in four functionals in SMD water, and in ωB97M-V also in C-PCM and a vacuum, 10 runs (3 to 20 atoms): 18 to 332 s each on 4 vCPUs (AMD EPYC, Intel Xeon)."]}